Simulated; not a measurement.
{"material": "amorphous SiO₂/largely crystalline HfO₂ with an oxide layer of 75% Na and 25% Li", "family": "dipole layers between amorphous silica and largely crystalline hafnia", "design": {"dopant": "Li", "codopant": "Na", "share": 75}, "added_cations_1e14_per_cm2": {"Li": 1.81, "Na": 5.44}, "method": "Learned potentials made this structure. NEP89 quenched the two films, and PET-MAD relaxed them, and then, with every mass set to 25 u, melted the middle of the stack at 5000 K, held it at 3200 K for 4.5 ps, cooled it to 1400 K in 9 ps and then to 100 K, and relaxed it. r²SCAN at 500 eV (PAW, Γ point, dipole correction) then relaxed it for up to 12 steps, towards 0.12 eV/Å. Atoms tagged 0 stayed where the potentials put them, and those tagged 2 moved as one body. The undoped stacks' and crystalline oxides' values were calculated beforehand in the DFT code, with the same PAW files. A threshold shift is the vacuum step of a blank, which is the same stack with a layer of HfO₂, less this stack's.", "check_against_measurements": "This method missed its check: for six elements, differences between mean shifts were 0.32 V off, where 0.25 was allowed and predicting no change gives 0.44. That supports a large change's direction, and not its size. The other quantities are unchecked. No measured shift was compared for Li. No measured shift was compared for Na.", "limits": "There is no silicon channel, gate metal or fixed charge, and the layer was put at the interface by hand. The potentials have no explicit long-range electrostatics. PET-MAD's energies favour large dipoles more than r²SCAN's do, so it probably exaggerates differences between layers. The slab's free faces can set its gap. The melt's height is fixed by an assumed volume for each oxide, which the added thickness mostly repeats.", "note": "This is one small glass. Its step scatters from glass to glass by 0.6 to 1.2 V, depending on the layer, so only the mean of many is a prediction. A state's shares are as the DFT code divides it among the atoms, and another division would give other shares.", "zero_of_the_shifts": "The blank only adds HfO₂ to HfO₂, which should shift nothing, yet its vacuum step lies 0.26 ± 0.05 V from that of the stack with no layer, for an unknown cause. So the zero of these shifts is unsure by about that much, and those from the blank were mostly more negative than the measured ones.", "threshold_shift_of_all_cells_V": {"mean": -1.454, "standard_error": 0.088, "cells": 125, "mean_from_the_stack_with_no_layer": -1.189}, "r2SCAN": {"vacuum_step_hafnia_less_silica_eV": 0.379, "slab_gap_eV": 3.735, "highest_filled_state_shares": {"O": 0.95, "Si": 0.0, "Hf": 0.05, "Na": 0.0, "Li": 0.0}, "lowest_empty_state_shares": {"O": 0.61, "Si": 0.36, "Hf": 0.0, "Na": 0.02, "Li": 0.01}, "threshold_shift_V": -1.997, "largest_force_left_eV_per_angstrom": 0.081, "dopants": {"Li": {"effective_coordination_number": 2.99, "oxygen_bond_angstrom": 1.936, "share_of_its_oxygens_on_Si": 0.67, "share_of_its_oxygens_on_Hf": 0.33}, "Na": {"effective_coordination_number": 3.87, "oxygen_bond_angstrom": 2.368, "share_of_its_oxygens_on_Si": 0.75, "share_of_its_oxygens_on_Hf": 0.5}}, "Si_O_Si_bridges": 43, "oxygens_on_one_Si": 11, "O_O_bonds": 0}, "structure_from_the_learned_potentials": {"cell_angstrom": [10.5, 10.5, 28.0], "elements": "O O O O O O Si Si O Si Si O Si Si O O O Si O O O O O Si O Si O O O O O O Si O O Si Si Si O Si O O O O Si O O O Si O O Si Si Si O Si O O O Si O Si O O O Si O O O Si O O O Hf O Hf O O Hf O O O O O Hf Hf O O O O O O Hf O Hf O O O O Hf O O O O O O Hf Hf Hf Hf O O Hf O O O Hf Hf O O O Hf O O O Hf Hf Hf O Hf O O O Hf Hf O O Hf O O O O O Hf O Na Na O O Na Li Li O Na Na Na", "tags": "010010110101110000001111100001100101110110010101000011100010001111111111211221122212122212112112111122211112121122222122212122222121121112112111111111111111", "positions_angstrom": [[6.141, 8.973, 7.46], [1.852, 3.781, 13.211], [9.391, 1.949, 9.22], [10.166, 5.298, 6.414], [0.851, 7.852, 10.135], [6.963, 2.756, 8.572], [8.322, 3.182, 9.318], [0.433, 9.971, 14.051], [1.742, 6.793, 5.642], [4.125, 8.729, 10.844], [8.683, 5.002, 7.02], [8.874, 0.496, 11.275], [8.566, 3.62, 12.222], [3.474, 9.299, 17.984], [5.403, 3.307, 6.614], [3.148, 7.397, 7.818], [1.824, 9.548, 8.143], [3.17, 6.574, 6.414], [3.683, 3.306, 8.592], [4.172, 9.455, 9.209], [5.586, 8.978, 11.564], [9.655, 0.523, 13.831], [6.666, 5.953, 10.835], [3.416, 3.561, 10.173], [4.521, 7.272, 10.1], [0.199, 6.823, 6.164], [8.494, 9.266, 6.736], [4.538, 7.1, 5.685], [6.724, 8.22, 5.164], [3.54, 10.324, 11.375], [3.608, 1.62, 13.499], [7.877, 6.436, 6.798], [0.592, 8.653, 8.73], [1.844, 3.862, 10.509], [10.077, 9.801, 9.213], [9.046, 0.413, 9.689], [1.289, 7.954, 11.799], [6.318, 8.883, 13.013], [7.638, 0.006, 8.974], [6.88, 6.054, 12.473], [5.407, 8.748, 14.275], [3.407, 5.007, 6.665], [8.854, 4.558, 8.593], [10.128, 3.567, 11.797], [5.357, 8.448, 6.103], [8.234, 5.089, 12.79], [4.016, 9.436, 6.445], [0.704, 9.289, 12.576], [8.147, 7.855, 5.954], [7.968, 3.675, 6.334], [6.979, 1.038, 6.627], [7.304, 10.127, 7.447], [3.124, 1.197, 12.037], [5.241, 5.89, 10.058], [7.219, 10.268, 13.15], [4.506, 4.257, 7.581], [0.11, 7.644, 7.566], [5.345, 5.358, 8.494], [7.393, 7.584, 12.86], [3.329, 9.028, 7.893], [9.567, 7.525, 5.186], [6.842, 2.643, 6.962], [7.815, 3.441, 10.806], [10.447, 8.902, 15.142], [2.899, 8.021, 11.723], [8.432, 0.728, 12.804], [8.11, 2.334, 13.113], [5.672, 5.562, 13.323], [4.318, 4.737, 10.774], [1.197, 3.209, 11.89], [0.687, 6.666, 12.503], [3.905, 2.213, 10.928], [10.461, 3.435, 22.834], [1.735, 1.127, 18.638], [8.664, 7.741, 17.091], [10.46, 10.126, 21.308], [5.21, 9.007, 21.021], [6.952, 5.105, 19.159], [5.268, 6.44, 18.623], [5.209, 6.285, 20.822], [5.21, 3.756, 21.012], [6.958, 3.436, 22.831], [5.345, 2.436, 17.11], [8.71, 9.011, 21.015], [5.227, 1.212, 18.711], [6.96, 4.874, 21.302], [10.462, 6.242, 22.773], [10.458, 0.992, 22.785], [8.625, 5.007, 17.185], [1.709, 9.006, 21.017], [10.45, 7.629, 18.964], [3.497, 5.227, 19.066], [1.709, 7.533, 22.405], [3.467, 10.341, 19.267], [2.021, 2.429, 14.871], [8.711, 3.761, 21.019], [8.68, 10.243, 17.152], [5.696, 7.544, 17.01], [0.188, 3.164, 15.403], [7.024, 8.891, 17.565], [5.218, 1.035, 20.824], [8.71, 6.288, 20.819], [3.457, 8.682, 22.836], [6.911, 10.349, 19.083], [2.023, 9.801, 17.392], [3.493, 2.34, 18.986], [6.946, 3.724, 17.616], [1.71, 2.287, 22.41], [8.749, 6.459, 18.708], [5.209, 7.535, 22.408], [1.529, 1.609, 11.817], [6.992, 2.35, 19.061], [10.462, 4.872, 21.302], [3.46, 6.239, 22.777], [1.714, 6.283, 20.819], [10.458, 8.683, 22.832], [3.46, 10.12, 21.307], [10.493, 8.811, 17.252], [6.959, 6.242, 22.776], [6.96, 8.684, 22.834], [8.711, 1.04, 20.824], [3.559, 3.724, 17.4], [1.712, 3.754, 21.015], [8.524, 2.479, 17.0], [3.461, 3.433, 22.832], [3.461, 4.872, 21.302], [8.709, 7.538, 22.404], [5.211, 2.288, 22.406], [3.462, 0.991, 22.777], [8.738, 1.114, 18.608], [1.706, 1.034, 20.827], [7.033, 7.652, 19.122], [3.47, 7.758, 18.475], [6.96, 10.126, 21.309], [10.286, 3.811, 17.28], [0.039, 2.319, 18.604], [5.285, 4.954, 17.2], [8.71, 2.288, 22.411], [4.835, 10.002, 17.328], [2.242, 2.01, 16.872], [6.964, 0.993, 22.784], [10.397, 5.098, 19.114], [0.006, 10.358, 19.044], [1.62, 6.331, 18.569], [1.602, 0.41, 14.601], [1.696, 5.706, 14.468], [5.18, 6.672, 15.118], [1.669, 4.658, 17.352], [1.201, 7.218, 16.839], [4.438, 3.806, 13.341], [9.253, 1.874, 15.303], [4.61, 0.663, 9.924], [3.355, 3.835, 15.39], [9.418, 7.191, 13.971], [0.075, 5.657, 10.478], [4.123, 10.375, 14.993]]}, "structure_after_r2SCAN": {"cell_angstrom": [10.5, 10.5, 28.0], "elements": "O O O O O O Si Si O Si Si O Si Si O O O Si O O O O O Si O Si O O O O O O Si O O Si Si Si O Si O O O O Si O O O Si O O Si Si Si O Si O O O Si O Si O O O Si O O O Si O O O Hf O Hf O O Hf O O O O O Hf Hf O O O O O O Hf O Hf O O O O Hf O O O O O O Hf Hf Hf Hf O O Hf O O O Hf Hf O O O Hf O O O Hf Hf Hf O Hf O O O Hf Hf O O Hf O O O O O Hf O Na Na O O Na Li Li O Na Na Na", "tags": "010010110101110000001111100001100101110110010101000011100010001111111111211221122212122212112112111122211112121122222122212122222121121112112111111111111111", "positions_angstrom": [[6.141, 8.973, 7.46], [2.033, 3.734, 13.204], [9.391, 1.949, 9.22], [10.166, 5.298, 6.414], [0.877, 7.799, 10.082], [6.963, 2.756, 8.572], [8.323, 3.179, 9.326], [0.549, 9.81, 13.972], [1.742, 6.793, 5.642], [4.16, 8.686, 10.827], [8.683, 5.002, 7.02], [8.871, 0.453, 11.277], [8.645, 3.55, 12.253], [3.829, 8.936, 17.848], [5.403, 3.307, 6.614], [3.148, 7.397, 7.818], [1.824, 9.548, 8.143], [3.17, 6.574, 6.414], [3.683, 3.306, 8.592], [4.172, 9.455, 9.209], [5.634, 9.004, 11.511], [9.716, 0.317, 13.82], [6.739, 5.89, 10.8], [3.457, 3.519, 10.179], [4.612, 7.256, 10.074], [0.199, 6.823, 6.164], [8.494, 9.266, 6.736], [4.538, 7.1, 5.685], [6.724, 8.22, 5.164], [3.523, 10.243, 11.349], [3.759, 1.5, 13.431], [7.877, 6.436, 6.798], [0.592, 8.653, 8.73], [1.89, 3.821, 10.518], [10.077, 9.801, 9.213], [9.048, 0.41, 9.694], [1.333, 7.846, 11.734], [6.34, 8.82, 12.971], [7.638, 0.006, 8.974], [6.949, 5.993, 12.441], [5.373, 8.608, 14.176], [3.407, 5.007, 6.665], [8.854, 4.558, 8.593], [10.209, 3.526, 11.848], [5.357, 8.448, 6.103], [8.293, 5.028, 12.8], [4.016, 9.436, 6.445], [0.738, 9.193, 12.463], [8.147, 7.855, 5.954], [7.968, 3.675, 6.334], [6.979, 1.038, 6.627], [7.304, 10.127, 7.447], [3.166, 1.125, 12.002], [5.292, 5.854, 10.064], [7.242, 10.201, 13.176], [4.506, 4.257, 7.581], [0.11, 7.644, 7.566], [5.345, 5.358, 8.494], [7.435, 7.535, 12.804], [3.329, 9.028, 7.893], [9.567, 7.525, 5.186], [6.842, 2.643, 6.962], [7.874, 3.384, 10.839], [10.712, 8.668, 15.039], [2.942, 7.925, 11.662], [8.485, 0.627, 12.83], [8.227, 2.249, 13.147], [5.727, 5.487, 13.255], [4.374, 4.691, 10.771], [1.285, 3.187, 11.927], [0.729, 6.547, 12.405], [3.944, 2.144, 10.889], [10.815, 3.049, 22.71], [2.084, 0.762, 18.519], [9.018, 7.377, 16.966], [10.813, 9.74, 21.184], [5.564, 8.621, 20.897], [7.299, 4.737, 19.042], [5.626, 6.07, 18.5], [5.563, 5.899, 20.698], [5.564, 3.37, 20.888], [7.311, 3.05, 22.707], [5.674, 2.068, 17.003], [9.063, 8.625, 20.892], [5.576, 0.835, 18.596], [7.313, 4.488, 21.178], [10.816, 5.856, 22.65], [10.811, 0.606, 22.661], [8.961, 4.648, 17.093], [2.062, 8.62, 20.893], [10.804, 7.265, 18.839], [3.849, 4.864, 18.947], [2.062, 7.147, 22.281], [3.803, 9.951, 19.142], [2.255, 2.271, 14.807], [9.064, 3.375, 20.896], [9.022, 9.88, 17.052], [6.067, 7.168, 16.88], [0.427, 2.97, 15.308], [7.371, 8.526, 17.456], [5.571, 0.649, 20.7], [9.063, 5.902, 20.695], [3.81, 8.296, 22.712], [7.262, 9.979, 18.968], [2.406, 9.461, 17.215], [3.827, 1.952, 18.865], [7.281, 3.355, 17.513], [2.063, 1.901, 22.286], [9.089, 6.098, 18.594], [5.563, 7.149, 22.284], [1.582, 1.578, 11.836], [7.323, 1.98, 18.953], [10.815, 4.486, 21.178], [3.814, 5.853, 22.654], [2.068, 5.897, 20.696], [10.812, 8.297, 22.708], [3.813, 9.734, 21.183], [10.819, 8.474, 17.155], [7.312, 5.856, 22.652], [7.314, 8.298, 22.71], [9.064, 0.654, 20.7], [3.91, 3.379, 17.315], [2.065, 3.368, 20.892], [8.874, 2.118, 16.928], [3.814, 3.047, 22.709], [3.814, 4.486, 21.179], [9.062, 7.152, 22.28], [5.565, 1.902, 22.282], [3.816, 0.605, 22.653], [9.08, 0.744, 18.504], [2.059, 0.648, 20.703], [7.38, 7.289, 19.007], [3.815, 7.391, 18.328], [7.314, 9.74, 21.185], [10.616, 3.46, 17.248], [0.384, 1.939, 18.536], [5.631, 4.585, 17.099], [9.064, 1.902, 22.287], [5.199, 9.632, 17.22], [2.526, 1.695, 16.746], [7.318, 0.607, 22.661], [10.735, 4.74, 19.006], [0.372, 9.968, 18.892], [1.972, 5.986, 18.448], [1.722, 0.272, 14.454], [1.769, 5.596, 14.627], [5.138, 6.528, 15.044], [1.997, 4.312, 17.272], [1.544, 6.882, 16.698], [4.604, 3.672, 13.281], [9.516, 1.715, 15.205], [4.765, 0.575, 10.016], [3.66, 3.592, 15.329], [9.504, 7.036, 13.919], [0.147, 5.569, 10.413], [4.077, 10.164, 14.996]]}, "run_times": ["melt and quench of 2 cells with the learned potential PET-MAD, 64 runs (156 atoms): 2,071 to 7,393 s each on 4 vCPUs (AMD EPYC, Intel Xeon).", "r²SCAN relaxation, 126 runs (156 atoms): 105 to 1,042 s each on 16 vCPUs (AMD EPYC, Intel Xeon).", "HSE06 single point, 4 runs (156 atoms): 309 to 415 s each on 16 vCPUs (AMD EPYC)."]}